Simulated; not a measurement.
{"material": "amorphous Ge₀.₉Ta₀.₁O₂.₀₅ on GaN", "family": "amorphous insulators on GaN and silicon carbide", "design": {"channel": "GaN", "host": "Ge", "guest": "Ta", "share": 0.1, "nitrogen": 0}, "what": "one periodic stack of amorphous Ge₀.₉Ta₀.₁O₂.₀₅ and GaN(0001), with two interfaces", "formula": "Ga120Ta4Ge35H18N120O89", "method": "Quenched from the melt with the learned potential PET-MAD, and partly relaxed in r²SCAN with the channel's inner planes held. The barriers use this stack's line-up, HSE06 edges for the channel, and dielectric-dependent PBE0 edges for the vibrating glass. The channel is two mirrored halves, whose backs are capped with hydrogen and face each other across a gap.", "check_against_measurements": {"summary": "Barriers for holes were compared with 18 photoemission values from three groups, mostly of simple oxides on GaN. A change of insulator within one group's values was 0.63 eV off, against 1.03 eV for predicting no change, but among the metal oxides alone it was hardly better than predicting no change. Barriers for electrons failed the same check (1.6 eV off, no better than no change), and oxynitrides, the interface's own dipole and the other properties are unchecked.", "properties": {"barrier for holes": {"bar": "missed, with an error in a change of 0.63 eV, where 0.5 was allowed and predicting no change gives 1.03", "least_change_taken_as_resolved": "0.65 eV"}}, "failed": {"barrier for electrons": "an error in a change of 1.63 eV, against a bar of 0.50 and 1.60 for predicting no change"}}, "known_limit": "Against 12 measured cases on GaN and SiC, ten of this method's conduction edges were within about 0.8 eV, as often high as low. MgO's was about 3 eV too low, and that of an oxide of Al and Ti 1.5 eV too high. So a change in the barrier for electrons between insulators was no better than predicting none.", "caveats": ["By our own rule, a cell is partly crystallised if its cations' strongest Bragg peak is over half a perfect crystal's. Glassy ones have 0.15 to 0.4 of it, and some lie between.", "The hybrid's gaps of these glasses can miss those of real films by about 2 eV either way. Silica's is 9.9 eV against a measured 8.9 (Afanas'ev and Stesmans, 2000), and MgO's barriers on GaN are 2.3 eV for holes and 0.1 for electrons, against a measured 1.2 and 2.8 (Supardan and colleagues, 2019)."], "quench_ps": 14.4, "partly_crystallised": false, "strongest_bragg_peak_of_the_cations": 0.228, "barriers_ev": {"electrons": 1.192, "holes": 2.289}, "r2scan_gap_at_one_k_point_ev": 2.419, "largest_force_left_ev_angstrom": 0.081, "structure_from_learned_potential": {"lattice_angstrom": [[9.567, 5.524, 0.0], [-9.567, 5.524, 0.0], [0.0, 0.0, 48.362]], "sites_fractional": [["Ga", 0.0024, 0.5004, 0.5779], ["Ga", 0.1718, 0.8307, 0.5835], ["Ga", 0.0052, 0.0013, 0.5811], ["Ga", 0.1654, 0.3355, 0.5791], ["Ga", 0.3338, 0.674, 0.5836], ["Ga", 0.3341, 0.1647, 0.5798], ["Ga", 0.4977, 0.5002, 0.5794], ["Ga", 0.6702, 0.8339, 0.5788], ["Ga", 0.4948, 0.9894, 0.5846], ["Ga", 0.6667, 0.3311, 0.5732], ["Ga", 0.8357, 0.6704, 0.5799], ["Ga", 0.8327, 0.1643, 0.5777], ["N", 0.1662, 0.6663, 0.5668], ["N", 0.3362, 0.9998, 0.5676], ["N", 0.1683, 0.1685, 0.5675], ["N", 0.332, 0.504, 0.5669], ["N", 0.5051, 0.8327, 0.5674], ["N", 0.4998, 0.332, 0.5666], ["N", 0.6657, 0.6653, 0.5666], ["N", 0.8376, 0.9988, 0.5665], ["N", 0.665, 0.1641, 0.5663], ["N", 0.833, 0.5014, 0.567], ["N", 0.0038, 0.8348, 0.567], ["N", 0.9993, 0.3325, 0.5651], ["Ga", 0.1682, 0.6683, 0.5269], ["Ga", 0.3337, 0.9988, 0.5275], ["Ga", 0.1664, 0.1664, 0.5268], ["Ga", 0.3328, 0.5018, 0.527], ["Ga", 0.4999, 0.833, 0.5273], ["Ga", 0.4981, 0.3329, 0.5257], ["Ga", 0.6665, 0.6667, 0.5264], ["Ga", 0.8343, 0.9992, 0.5263], ["Ga", 0.6654, 0.1637, 0.5259], ["Ga", 0.8349, 0.5019, 0.5257], ["Ga", 0.0018, 0.8342, 0.5271], ["Ga", 0.0006, 0.3334, 0.5257], ["N", 0.0, 0.5, 0.5132], ["N", 0.1667, 0.8333, 0.5132], ["N", 0.0, 0.0, 0.5132], ["N", 0.1667, 0.3333, 0.5132], ["N", 0.3333, 0.6667, 0.5132], ["N", 0.3333, 0.1667, 0.5132], ["N", 0.5, 0.5, 0.5132], ["N", 0.6667, 0.8333, 0.5132], ["N", 0.5, 0.0, 0.5132], ["N", 0.6667, 0.3333, 0.5132], ["N", 0.8333, 0.6667, 0.5132], ["N", 0.8333, 0.1667, 0.5132], ["Ga", 0.0, 0.5, 0.4728], ["Ga", 0.1667, 0.8333, 0.4728], ["Ga", 0.0, 0.0, 0.4728], ["Ga", 0.1667, 0.3333, 0.4728], ["Ga", 0.3333, 0.6667, 0.4728], ["Ga", 0.3333, 0.1667, 0.4728], ["Ga", 0.5, 0.5, 0.4728], ["Ga", 0.6667, 0.8333, 0.4728], ["Ga", 0.5, 0.0, 0.4728], ["Ga", 0.6667, 0.3333, 0.4728], ["Ga", 0.8333, 0.6667, 0.4728], ["Ga", 0.8333, 0.1667, 0.4728], ["N", 0.1667, 0.6667, 0.4595], ["N", 0.3333, 1.0, 0.4595], ["N", 0.1667, 0.1667, 0.4595], ["N", 0.3333, 0.5, 0.4595], ["N", 0.5, 0.8333, 0.4595], ["N", 0.5, 0.3333, 0.4595], ["N", 0.6667, 0.6667, 0.4595], ["N", 0.8333, 1.0, 0.4595], ["N", 0.6667, 0.1667, 0.4595], ["N", 0.8333, 0.5, 0.4595], ["N", 0.0, 0.8333, 0.4595], ["N", 1.0, 0.3333, 0.4595], ["Ga", 0.1667, 0.6667, 0.4191], ["Ga", 0.3333, 1.0, 0.4191], ["Ga", 0.1667, 0.1667, 0.4191], ["Ga", 0.3333, 0.5, 0.4191], ["Ga", 0.5, 0.8333, 0.4191], ["Ga", 0.5, 0.3333, 0.4191], ["Ga", 0.6667, 0.6667, 0.4191], ["Ga", 0.8333, 1.0, 0.4191], ["Ga", 0.6667, 0.1667, 0.4191], ["Ga", 0.8333, 0.5, 0.4191], ["Ga", 0.0, 0.8333, 0.4191], ["Ga", 1.0, 0.3333, 0.4191], ["N", 0.0, 0.5, 0.4058], ["N", 0.1667, 0.8333, 0.4058], ["N", 0.0, 0.0, 0.4058], ["N", 0.1667, 0.3333, 0.4058], ["N", 0.3333, 0.6667, 0.4058], ["N", 0.3333, 0.1667, 0.4058], ["N", 0.5, 0.5, 0.4058], ["N", 0.6667, 0.8333, 0.4058], ["N", 0.5, 0.0, 0.4058], ["N", 0.6667, 0.3333, 0.4058], ["N", 0.8333, 0.6667, 0.4058], ["N", 0.8333, 0.1667, 0.4058], ["Ga", 0.0, 0.5, 0.3653], ["Ga", 0.1667, 0.8333, 0.3653], ["Ga", 0.0, 0.0, 0.3653], ["Ga", 0.1667, 0.3333, 0.3653], ["Ga", 0.3333, 0.6667, 0.3653], ["Ga", 0.3333, 0.1667, 0.3653], ["Ga", 0.5, 0.5, 0.3653], ["Ga", 0.6667, 0.8333, 0.3653], ["Ga", 0.5, 0.0, 0.3653], ["Ga", 0.6667, 0.3333, 0.3653], ["Ga", 0.8333, 0.6667, 0.3653], ["Ga", 0.8333, 0.1667, 0.3653], ["N", 0.1667, 0.6667, 0.3521], ["N", 0.3333, 1.0, 0.3521], ["N", 0.1667, 0.1667, 0.3521], ["N", 0.3333, 0.5, 0.3521], ["N", 0.5, 0.8333, 0.3521], ["N", 0.5, 0.3333, 0.3521], ["N", 0.6667, 0.6667, 0.3521], ["N", 0.8333, 1.0, 0.3521], ["N", 0.6667, 0.1667, 0.3521], ["N", 0.8333, 0.5, 0.3521], ["N", 0.0, 0.8333, 0.3521], ["N", 1.0, 0.3333, 0.3521], ["H", 0.3333, 1.0, 0.331], ["H", 0.1667, 0.1667, 0.331], ["H", 0.3333, 0.5, 0.331], ["H", 0.5, 0.8333, 0.331], ["H", 0.6667, 0.6667, 0.331], ["H", 0.6667, 0.1667, 0.331], ["H", 0.8333, 0.5, 0.331], ["H", 0.0, 0.8333, 0.331], ["H", 1.0, 0.3333, 0.331], ["Ga", 0.0019, 0.5015, 0.0007], ["Ga", 0.1658, 0.8359, 0.9985], ["Ga", 0.9933, 0.9938, 0.0012], ["Ga", 0.1686, 0.3366, 0.0005], ["Ga", 0.3356, 0.6717, 0.0031], ["Ga", 0.3284, 0.1661, 0.9978], ["Ga", 0.5048, 0.5011, 0.0011], ["Ga", 0.6674, 0.8356, 0.9995], ["Ga", 0.4987, 0.0016, 0.0012], ["Ga", 0.6702, 0.335, 0.9983], ["Ga", 0.8345, 0.6651, 0.0019], ["Ga", 0.8351, 0.1659, 0.9994], ["N", 0.1682, 0.6706, 0.0132], ["N", 0.3306, 0.003, 0.0127], ["N", 0.1624, 0.1664, 0.0124], ["N", 0.3347, 0.5016, 0.0137], ["N", 0.5015, 0.8358, 0.0148], ["N", 0.4993, 0.33, 0.012], ["N", 0.6695, 0.6694, 0.0134], ["N", 0.8306, 0.0001, 0.014], ["N", 0.6687, 0.1687, 0.0124], ["N", 0.8334, 0.4986, 0.0143], ["N", 0.0004, 0.8313, 0.0147], ["N", 0.0025, 0.3343, 0.0131], ["Ga", 0.1665, 0.6679, 0.0536], ["Ga", 0.3324, 0.0003, 0.0531], ["Ga", 0.1664, 0.1664, 0.0532], ["Ga", 0.3334, 0.4999, 0.054], ["Ga", 0.5011, 0.8342, 0.0543], ["Ga", 0.5, 0.3319, 0.0528], ["Ga", 0.6675, 0.6677, 0.0537], ["Ga", 0.8327, 0.0, 0.0537], ["Ga", 0.6674, 0.1675, 0.053], ["Ga", 0.833, 0.4993, 0.0539], ["Ga", 0.0005, 0.833, 0.0541], ["Ga", 0.0002, 0.3332, 0.0535], ["N", 0.0, 0.5, 0.0669], ["N", 0.1667, 0.8333, 0.0669], ["N", 0.0, 0.0, 0.0669], ["N", 0.1667, 0.3333, 0.0669], ["N", 0.3333, 0.6667, 0.0669], ["N", 0.3333, 0.1667, 0.0669], ["N", 0.5, 0.5, 0.0669], ["N", 0.6667, 0.8333, 0.0669], ["N", 0.5, 0.0, 0.0669], ["N", 0.6667, 0.3333, 0.0669], ["N", 0.8333, 0.6667, 0.0669], ["N", 0.8333, 0.1667, 0.0669], ["Ga", 0.0, 0.5, 0.1074], ["Ga", 0.1667, 0.8333, 0.1074], ["Ga", 0.0, 0.0, 0.1074], ["Ga", 0.1667, 0.3333, 0.1074], ["Ga", 0.3333, 0.6667, 0.1074], ["Ga", 0.3333, 0.1667, 0.1074], ["Ga", 0.5, 0.5, 0.1074], ["Ga", 0.6667, 0.8333, 0.1074], ["Ga", 0.5, 0.0, 0.1074], ["Ga", 0.6667, 0.3333, 0.1074], ["Ga", 0.8333, 0.6667, 0.1074], ["Ga", 0.8333, 0.1667, 0.1074], ["N", 0.1667, 0.6667, 0.1206], ["N", 0.3333, 1.0, 0.1206], ["N", 0.1667, 0.1667, 0.1206], ["N", 0.3333, 0.5, 0.1206], ["N", 0.5, 0.8333, 0.1206], ["N", 0.5, 0.3333, 0.1206], ["N", 0.6667, 0.6667, 0.1206], ["N", 0.8333, 1.0, 0.1206], ["N", 0.6667, 0.1667, 0.1206], ["N", 0.8333, 0.5, 0.1206], ["N", 0.0, 0.8333, 0.1206], ["N", 1.0, 0.3333, 0.1206], ["Ga", 0.1667, 0.6667, 0.1611], ["Ga", 0.3333, 1.0, 0.1611], ["Ga", 0.1667, 0.1667, 0.1611], ["Ga", 0.3333, 0.5, 0.1611], ["Ga", 0.5, 0.8333, 0.1611], ["Ga", 0.5, 0.3333, 0.1611], ["Ga", 0.6667, 0.6667, 0.1611], ["Ga", 0.8333, 1.0, 0.1611], ["Ga", 0.6667, 0.1667, 0.1611], ["Ga", 0.8333, 0.5, 0.1611], ["Ga", 0.0, 0.8333, 0.1611], ["Ga", 1.0, 0.3333, 0.1611], ["N", 0.0, 0.5, 0.1743], ["N", 0.1667, 0.8333, 0.1743], ["N", 0.0, 0.0, 0.1743], ["N", 0.1667, 0.3333, 0.1743], ["N", 0.3333, 0.6667, 0.1743], ["N", 0.3333, 0.1667, 0.1743], ["N", 0.5, 0.5, 0.1743], ["N", 0.6667, 0.8333, 0.1743], ["N", 0.5, 0.0, 0.1743], ["N", 0.6667, 0.3333, 0.1743], ["N", 0.8333, 0.6667, 0.1743], ["N", 0.8333, 0.1667, 0.1743], ["Ga", 0.0, 0.5, 0.2148], ["Ga", 0.1667, 0.8333, 0.2148], ["Ga", 0.0, 0.0, 0.2148], ["Ga", 0.1667, 0.3333, 0.2148], ["Ga", 0.3333, 0.6667, 0.2148], ["Ga", 0.3333, 0.1667, 0.2148], ["Ga", 0.5, 0.5, 0.2148], ["Ga", 0.6667, 0.8333, 0.2148], ["Ga", 0.5, 0.0, 0.2148], ["Ga", 0.6667, 0.3333, 0.2148], ["Ga", 0.8333, 0.6667, 0.2148], ["Ga", 0.8333, 0.1667, 0.2148], ["N", 0.1667, 0.6667, 0.228], ["N", 0.3333, 1.0, 0.228], ["N", 0.1667, 0.1667, 0.228], ["N", 0.3333, 0.5, 0.228], ["N", 0.5, 0.8333, 0.228], ["N", 0.5, 0.3333, 0.228], ["N", 0.6667, 0.6667, 0.228], ["N", 0.8333, 1.0, 0.228], ["N", 0.6667, 0.1667, 0.228], ["N", 0.8333, 0.5, 0.228], ["N", 0.0, 0.8333, 0.228], ["N", 1.0, 0.3333, 0.228], ["H", 0.3333, 1.0, 0.2491], ["H", 0.1667, 0.1667, 0.2491], ["H", 0.3333, 0.5, 0.2491], ["H", 0.5, 0.8333, 0.2491], ["H", 0.6667, 0.6667, 0.2491], ["H", 0.6667, 0.1667, 0.2491], ["H", 0.8333, 0.5, 0.2491], ["H", 0.0, 0.8333, 0.2491], ["H", 1.0, 0.3333, 0.2491], ["Ge", 0.2297, 0.3876, 0.8074], ["O", 0.077, 0.7463, 0.7671], ["O", 0.3185, 0.9315, 0.6562], ["Ge", 0.9101, 0.6696, 0.8923], ["O", 0.1231, 0.4555, 0.8171], ["O", 0.6805, 0.1701, 0.6996], ["O", 0.931, 0.1945, 0.7133], ["O", 0.7044, 0.8611, 0.6191], ["O", 0.8822, 0.1041, 0.7646], ["Ta", 0.6937, 0.3398, 0.6851], ["O", 0.3549, 0.6757, 0.9633], ["O", 0.5106, 0.2575, 0.6726], ["Ge", 0.2402, 0.7812, 0.7553], ["Ge", 0.0259, 0.11, 0.7804], ["Ge", 0.6126, 0.4183, 0.7529], ["Ge", 0.5658, 0.9405, 0.8298], ["O", 0.9478, 0.8119, 0.9141], ["O", 0.8084, 0.3301, 0.6552], ["O", 0.8687, 0.7542, 0.799], ["Ge", 0.6032, 0.4745, 0.8577], ["Ge", 0.3525, 0.4557, 0.7009], ["O", 0.4723, 0.9747, 0.9642], ["Ta", 0.2034, 0.9927, 0.6415], ["O", 0.4258, 0.786, 0.8173], ["O", 0.1895, 0.4414, 0.8769], ["O", 0.8897, 0.531, 0.9132], ["O", 0.7624, 0.535, 0.6765], ["O", 0.5397, 0.0853, 0.8318], ["O", 0.5025, 0.8374, 0.6582], ["O", 0.6391, 0.8342, 0.9622], ["O", 0.2122, 0.0905, 0.6765], ["O", 0.1099, 0.8316, 0.6198], ["O", 0.001, 0.9895, 0.6211], ["Ge", 0.3399, 0.4487, 0.8898], ["O", 0.3235, 0.9862, 0.8693], ["O", 0.3367, 0.8292, 0.6076], ["O", 0.5718, 0.5498, 0.7509], ["O", 0.0519, 0.7385, 0.8691], ["O", 0.0327, 0.7617, 0.6879], ["Ge", 0.6468, 0.9638, 0.64], ["O", 0.5221, 0.2962, 0.8657], ["O", 0.6022, 0.1217, 0.8895], ["O", 0.4835, 0.256, 0.7666], ["O", 0.5048, 0.5132, 0.9635], ["O", 0.8544, 0.167, 0.9624], ["O", 0.2429, 0.7591, 0.7197], ["O", 0.3489, 0.4318, 0.6658], ["Ge", 0.0463, 0.8514, 0.7897], ["O", 0.0741, 0.9918, 0.7681], ["Ge", 0.0431, 0.3629, 0.7017], ["Ge", 0.4766, 0.1067, 0.752], ["O", 0.2041, 0.6527, 0.6651], ["Ge", 0.7585, 0.1293, 0.7824], ["O", 0.0508, 0.1284, 0.9266], ["O", 0.7932, 0.7281, 0.7204], ["O", 0.9911, 0.4917, 0.7039], ["O", 0.0083, 0.4919, 0.6156], ["O", 0.947, 0.305, 0.9126], ["Ge", 0.8531, 0.7047, 0.6885], ["O", 0.3151, 0.1326, 0.6176], ["O", 0.7507, 0.6023, 0.8751], ["O", 0.8113, 0.6785, 0.617], ["Ta", 0.959, 0.334, 0.6364], ["Ge", 0.3297, 0.4657, 0.6318], ["O", 0.8522, 0.6515, 0.9627], ["O", 0.1599, 0.9021, 0.8184], ["Ge", 0.7648, 0.0732, 0.6997], ["O", 0.4653, 0.4578, 0.6158], ["O", 0.1385, 0.8381, 0.9611], ["Ge", 0.6209, 0.9744, 0.8938], ["Ta", 0.6263, 0.7279, 0.7322], ["Ge", 0.3742, 0.5345, 0.9499], ["Ge", 0.0082, 0.3322, 0.8789], ["O", 0.3924, 0.5766, 0.9155], ["O", 0.1647, 0.2816, 0.778], ["O", 0.0013, 0.5019, 0.9633], ["O", 0.32, 0.3036, 0.909], ["O", 0.7637, 0.4826, 0.7728], ["O", 0.2312, 0.2794, 0.8344], ["O", 0.1617, 0.346, 0.6179], ["Ge", 0.7987, 0.5738, 0.8035], ["O", 0.0688, 0.3429, 0.667], ["O", 0.4833, 0.8514, 0.9141], ["O", 0.2164, 0.37, 0.9596], ["O", 0.206, 0.4412, 0.7176], ["O", 0.9385, 0.5654, 0.8182], ["O", 0.6445, 0.1268, 0.7571], ["Ge", 0.5017, 0.8507, 0.9496], ["O", 0.6111, 0.8986, 0.8616], ["O", 0.9796, 0.0516, 0.8146], ["O", 0.2712, 0.6545, 0.7697], ["O", 0.6655, 0.3804, 0.7218], ["Ge", 0.4936, 0.1276, 0.8637], ["O", 0.783, 0.051, 0.6638], ["Ge", 0.2194, 0.2272, 0.9388], ["O", 0.2902, 0.1565, 0.9603], ["Ge", 0.9523, 0.4172, 0.8227], ["O", 0.5629, 0.7724, 0.7656], ["O", 0.699, 0.3611, 0.9607], ["O", 0.9642, 0.1713, 0.8638], ["Ge", 0.9839, 0.8247, 0.9493], ["O", 0.3979, 0.0801, 0.7192], ["O", 0.3656, 0.9463, 0.7681], ["Ge", 0.4202, 0.689, 0.7883], ["Ge", 0.1192, 0.6681, 0.6942], ["O", 0.4696, 0.5117, 0.8649], ["O", 0.8771, 0.1773, 0.6144], ["O", 0.4838, 0.6299, 0.7067], ["Ge", 0.3651, 0.1811, 0.6957], ["O", 0.0919, 0.0149, 0.8651], ["O", 0.8402, 0.8266, 0.6672], ["O", 0.3942, 0.5273, 0.8002], ["O", 0.6436, 0.4976, 0.8226], ["Ge", 0.8561, 0.4953, 0.9484], ["Ge", 0.8469, 0.8347, 0.6314], ["Ge", 0.9021, 0.1472, 0.93], ["O", 0.6968, 0.991, 0.8056], ["Ge", 0.0715, 0.131, 0.8446], ["O", 0.9197, 0.3928, 0.8585], ["Ge", 0.3362, 0.7835, 0.6435], ["Ge", 0.1554, 0.9054, 0.8547], ["O", 0.6915, 0.9142, 0.7171], ["O", 0.7714, 0.0084, 0.9114], ["O", 0.3762, 0.3228, 0.7148], ["O", 0.9396, 0.9357, 0.9657], ["O", 0.5994, 0.0524, 0.6173], ["O", 0.3432, 0.6275, 0.6226], ["O", 0.8336, 0.2849, 0.8013]]}, "structure_after_r2scan": {"lattice_angstrom": [[9.567, 5.524, 0.0], [-9.567, 5.524, 0.0], [0.0, 0.0, 48.362]], "sites_fractional": [["Ga", 0.0009, 0.499, 0.5782], ["Ga", 0.171, 0.8299, 0.5836], ["Ga", 0.0033, 0.9996, 0.5811], ["Ga", 0.1645, 0.3348, 0.5793], ["Ga", 0.3321, 0.6734, 0.5837], ["Ga", 0.3329, 0.1637, 0.5799], ["Ga", 0.4964, 0.4995, 0.5796], ["Ga", 0.6689, 0.8331, 0.5789], ["Ga", 0.4935, 0.9882, 0.5845], ["Ga", 0.6653, 0.3302, 0.5734], ["Ga", 0.8345, 0.6692, 0.5797], ["Ga", 0.832, 0.164, 0.5779], ["N", 0.1647, 0.6649, 0.5668], ["N", 0.3352, 0.9991, 0.5676], ["N", 0.167, 0.1675, 0.5676], ["N", 0.3308, 0.5034, 0.567], ["N", 0.5037, 0.8316, 0.5674], ["N", 0.4985, 0.3316, 0.5667], ["N", 0.6644, 0.6645, 0.5666], ["N", 0.8365, 0.9983, 0.5666], ["N", 0.6641, 0.1631, 0.5664], ["N", 0.8322, 0.5005, 0.567], ["N", 0.0027, 0.834, 0.567], ["N", 0.9986, 0.3318, 0.5653], ["Ga", 0.1679, 0.668, 0.527], ["Ga", 0.3336, 0.9987, 0.5275], ["Ga", 0.1661, 0.1665, 0.5268], ["Ga", 0.3325, 0.5017, 0.527], ["Ga", 0.4997, 0.8328, 0.5272], ["Ga", 0.4979, 0.3329, 0.5258], ["Ga", 0.6662, 0.6667, 0.5264], ["Ga", 0.8343, 0.9992, 0.5263], ["Ga", 0.6654, 0.1638, 0.526], ["Ga", 0.8348, 0.5019, 0.5258], ["Ga", 0.0017, 0.8341, 0.5271], ["Ga", 0.0005, 0.3335, 0.5258], ["N", 0.0, 0.5, 0.5132], ["N", 0.1667, 0.8333, 0.5132], ["N", 0.0, 0.0, 0.5132], ["N", 0.1667, 0.3333, 0.5132], ["N", 0.3333, 0.6667, 0.5132], ["N", 0.3333, 0.1667, 0.5132], ["N", 0.5, 0.5, 0.5132], ["N", 0.6667, 0.8333, 0.5132], ["N", 0.5, 0.0, 0.5132], ["N", 0.6667, 0.3333, 0.5132], ["N", 0.8333, 0.6667, 0.5132], ["N", 0.8333, 0.1667, 0.5132], ["Ga", 0.0, 0.5, 0.4728], ["Ga", 0.1667, 0.8333, 0.4728], ["Ga", 0.0, 0.0, 0.4728], ["Ga", 0.1667, 0.3333, 0.4728], ["Ga", 0.3333, 0.6667, 0.4728], ["Ga", 0.3333, 0.1667, 0.4728], ["Ga", 0.5, 0.5, 0.4728], ["Ga", 0.6667, 0.8333, 0.4728], ["Ga", 0.5, 0.0, 0.4728], ["Ga", 0.6667, 0.3333, 0.4728], ["Ga", 0.8333, 0.6667, 0.4728], ["Ga", 0.8333, 0.1667, 0.4728], ["N", 0.1667, 0.6667, 0.4595], ["N", 0.3333, 1.0, 0.4595], ["N", 0.1667, 0.1667, 0.4595], ["N", 0.3333, 0.5, 0.4595], ["N", 0.5, 0.8333, 0.4595], ["N", 0.5, 0.3333, 0.4595], ["N", 0.6667, 0.6667, 0.4595], ["N", 0.8333, 1.0, 0.4595], ["N", 0.6667, 0.1667, 0.4595], ["N", 0.8333, 0.5, 0.4595], ["N", 0.0, 0.8333, 0.4595], ["N", 1.0, 0.3333, 0.4595], ["Ga", 0.1667, 0.6667, 0.4191], ["Ga", 0.3333, 1.0, 0.4191], ["Ga", 0.1667, 0.1667, 0.4191], ["Ga", 0.3333, 0.5, 0.4191], ["Ga", 0.5, 0.8333, 0.4191], ["Ga", 0.5, 0.3333, 0.4191], ["Ga", 0.6667, 0.6667, 0.4191], ["Ga", 0.8333, 1.0, 0.4191], ["Ga", 0.6667, 0.1667, 0.4191], ["Ga", 0.8333, 0.5, 0.4191], ["Ga", 0.0, 0.8333, 0.4191], ["Ga", 1.0, 0.3333, 0.4191], ["N", 0.0, 0.5, 0.4058], ["N", 0.1667, 0.8333, 0.4058], ["N", 0.0, 0.0, 0.4058], ["N", 0.1667, 0.3333, 0.4058], ["N", 0.3333, 0.6667, 0.4058], ["N", 0.3333, 0.1667, 0.4058], ["N", 0.5, 0.5, 0.4058], ["N", 0.6667, 0.8333, 0.4058], ["N", 0.5, 0.0, 0.4058], ["N", 0.6667, 0.3333, 0.4058], ["N", 0.8333, 0.6667, 0.4058], ["N", 0.8333, 0.1667, 0.4058], ["Ga", 0.0, 0.5, 0.3653], ["Ga", 0.1667, 0.8333, 0.3653], ["Ga", 0.0, 0.0, 0.3653], ["Ga", 0.1667, 0.3333, 0.3653], ["Ga", 0.3333, 0.6667, 0.3653], ["Ga", 0.3333, 0.1667, 0.3653], ["Ga", 0.5, 0.5, 0.3653], ["Ga", 0.6667, 0.8333, 0.3653], ["Ga", 0.5, 0.0, 0.3653], ["Ga", 0.6667, 0.3333, 0.3653], ["Ga", 0.8333, 0.6667, 0.3653], ["Ga", 0.8333, 0.1667, 0.3653], ["N", 0.1667, 0.6667, 0.3521], ["N", 0.3333, 1.0, 0.3521], ["N", 0.1667, 0.1667, 0.3521], ["N", 0.3333, 0.5, 0.3521], ["N", 0.5, 0.8333, 0.3521], ["N", 0.5, 0.3333, 0.3521], ["N", 0.6667, 0.6667, 0.3521], ["N", 0.8333, 1.0, 0.3521], ["N", 0.6667, 0.1667, 0.3521], ["N", 0.8333, 0.5, 0.3521], ["N", 0.0, 0.8333, 0.3521], ["N", 1.0, 0.3333, 0.3521], ["H", 0.3333, 1.0, 0.331], ["H", 0.1667, 0.1667, 0.331], ["H", 0.3333, 0.5, 0.331], ["H", 0.5, 0.8333, 0.331], ["H", 0.6667, 0.6667, 0.331], ["H", 0.6667, 0.1667, 0.331], ["H", 0.8333, 0.5, 0.331], ["H", 0.0, 0.8333, 0.331], ["H", 1.0, 0.3333, 0.331], ["Ga", 0.0014, 0.5014, 0.0007], ["Ga", 0.1656, 0.8355, 0.9985], ["Ga", 0.9933, 0.9942, 0.001], ["Ga", 0.168, 0.3362, 0.0006], ["Ga", 0.3351, 0.6713, 0.0031], ["Ga", 0.3277, 0.1659, 0.9978], ["Ga", 0.5045, 0.501, 0.001], ["Ga", 0.667, 0.8353, 0.9998], ["Ga", 0.4987, 0.0019, 0.0012], ["Ga", 0.6694, 0.3347, 0.9984], ["Ga", 0.8341, 0.6648, 0.0021], ["Ga", 0.8351, 0.1661, 0.0], ["N", 0.1679, 0.6705, 0.0132], ["N", 0.3305, 0.0028, 0.0126], ["N", 0.1623, 0.1667, 0.0124], ["N", 0.3346, 0.5015, 0.0135], ["N", 0.5011, 0.8357, 0.0147], ["N", 0.4988, 0.3299, 0.0119], ["N", 0.6691, 0.6691, 0.0133], ["N", 0.831, 0.9994, 0.0141], ["N", 0.6686, 0.1688, 0.0125], ["N", 0.8331, 0.4987, 0.0142], ["N", 0.0002, 0.8315, 0.0144], ["N", 0.0027, 0.335, 0.0132], ["Ga", 0.1663, 0.6678, 0.0536], ["Ga", 0.3323, 0.0003, 0.0531], ["Ga", 0.1662, 0.1665, 0.0533], ["Ga", 0.3334, 0.4999, 0.0541], ["Ga", 0.5009, 0.8343, 0.0543], ["Ga", 0.4999, 0.3319, 0.0529], ["Ga", 0.6674, 0.6677, 0.0537], ["Ga", 0.8328, 0.9998, 0.0538], ["Ga", 0.6672, 0.1675, 0.0532], ["Ga", 0.8329, 0.4994, 0.054], ["Ga", 0.0004, 0.833, 0.054], ["Ga", 0.0003, 0.3334, 0.0536], ["N", 0.0, 0.5, 0.0669], ["N", 0.1667, 0.8333, 0.0669], ["N", 0.0, 0.0, 0.0669], ["N", 0.1667, 0.3333, 0.0669], ["N", 0.3333, 0.6667, 0.0669], ["N", 0.3333, 0.1667, 0.0669], ["N", 0.5, 0.5, 0.0669], ["N", 0.6667, 0.8333, 0.0669], ["N", 0.5, 0.0, 0.0669], ["N", 0.6667, 0.3333, 0.0669], ["N", 0.8333, 0.6667, 0.0669], ["N", 0.8333, 0.1667, 0.0669], ["Ga", 0.0, 0.5, 0.1074], ["Ga", 0.1667, 0.8333, 0.1074], ["Ga", 0.0, 0.0, 0.1074], ["Ga", 0.1667, 0.3333, 0.1074], ["Ga", 0.3333, 0.6667, 0.1074], ["Ga", 0.3333, 0.1667, 0.1074], ["Ga", 0.5, 0.5, 0.1074], ["Ga", 0.6667, 0.8333, 0.1074], ["Ga", 0.5, 0.0, 0.1074], ["Ga", 0.6667, 0.3333, 0.1074], ["Ga", 0.8333, 0.6667, 0.1074], ["Ga", 0.8333, 0.1667, 0.1074], ["N", 0.1667, 0.6667, 0.1206], ["N", 0.3333, 1.0, 0.1206], ["N", 0.1667, 0.1667, 0.1206], ["N", 0.3333, 0.5, 0.1206], ["N", 0.5, 0.8333, 0.1206], ["N", 0.5, 0.3333, 0.1206], ["N", 0.6667, 0.6667, 0.1206], ["N", 0.8333, 1.0, 0.1206], ["N", 0.6667, 0.1667, 0.1206], ["N", 0.8333, 0.5, 0.1206], ["N", 0.0, 0.8333, 0.1206], ["N", 1.0, 0.3333, 0.1206], ["Ga", 0.1667, 0.6667, 0.1611], ["Ga", 0.3333, 1.0, 0.1611], ["Ga", 0.1667, 0.1667, 0.1611], ["Ga", 0.3333, 0.5, 0.1611], ["Ga", 0.5, 0.8333, 0.1611], ["Ga", 0.5, 0.3333, 0.1611], ["Ga", 0.6667, 0.6667, 0.1611], ["Ga", 0.8333, 1.0, 0.1611], ["Ga", 0.6667, 0.1667, 0.1611], ["Ga", 0.8333, 0.5, 0.1611], ["Ga", 0.0, 0.8333, 0.1611], ["Ga", 1.0, 0.3333, 0.1611], ["N", 0.0, 0.5, 0.1743], ["N", 0.1667, 0.8333, 0.1743], ["N", 0.0, 0.0, 0.1743], ["N", 0.1667, 0.3333, 0.1743], ["N", 0.3333, 0.6667, 0.1743], ["N", 0.3333, 0.1667, 0.1743], ["N", 0.5, 0.5, 0.1743], ["N", 0.6667, 0.8333, 0.1743], ["N", 0.5, 0.0, 0.1743], ["N", 0.6667, 0.3333, 0.1743], ["N", 0.8333, 0.6667, 0.1743], ["N", 0.8333, 0.1667, 0.1743], ["Ga", 0.0, 0.5, 0.2148], ["Ga", 0.1667, 0.8333, 0.2148], ["Ga", 0.0, 0.0, 0.2148], ["Ga", 0.1667, 0.3333, 0.2148], ["Ga", 0.3333, 0.6667, 0.2148], ["Ga", 0.3333, 0.1667, 0.2148], ["Ga", 0.5, 0.5, 0.2148], ["Ga", 0.6667, 0.8333, 0.2148], ["Ga", 0.5, 0.0, 0.2148], ["Ga", 0.6667, 0.3333, 0.2148], ["Ga", 0.8333, 0.6667, 0.2148], ["Ga", 0.8333, 0.1667, 0.2148], ["N", 0.1667, 0.6667, 0.228], ["N", 0.3333, 1.0, 0.228], ["N", 0.1667, 0.1667, 0.228], ["N", 0.3333, 0.5, 0.228], ["N", 0.5, 0.8333, 0.228], ["N", 0.5, 0.3333, 0.228], ["N", 0.6667, 0.6667, 0.228], ["N", 0.8333, 1.0, 0.228], ["N", 0.6667, 0.1667, 0.228], ["N", 0.8333, 0.5, 0.228], ["N", 0.0, 0.8333, 0.228], ["N", 1.0, 0.3333, 0.228], ["H", 0.3333, 1.0, 0.2491], ["H", 0.1667, 0.1667, 0.2491], ["H", 0.3333, 0.5, 0.2491], ["H", 0.5, 0.8333, 0.2491], ["H", 0.6667, 0.6667, 0.2491], ["H", 0.6667, 0.1667, 0.2491], ["H", 0.8333, 0.5, 0.2491], ["H", 0.0, 0.8333, 0.2491], ["H", 1.0, 0.3333, 0.2491], ["Ge", 0.2238, 0.3796, 0.8091], ["O", 0.074, 0.7476, 0.768], ["O", 0.3162, 0.9304, 0.6561], ["Ge", 0.9048, 0.6674, 0.8925], ["O", 0.111, 0.4429, 0.8166], ["O", 0.6668, 0.1587, 0.699], ["O", 0.9204, 0.189, 0.7136], ["O", 0.7009, 0.8581, 0.6193], ["O", 0.8804, 0.1147, 0.7659], ["Ta", 0.6873, 0.3335, 0.6854], ["O", 0.3556, 0.6759, 0.9632], ["O", 0.5044, 0.2529, 0.6726], ["Ge", 0.2358, 0.7778, 0.7566], ["Ge", 0.0177, 0.108, 0.7818], ["Ge", 0.6075, 0.413, 0.7531], ["Ge", 0.5579, 0.9364, 0.8306], ["O", 0.948, 0.8109, 0.9141], ["O", 0.8113, 0.3287, 0.6569], ["O", 0.8625, 0.7501, 0.8005], ["Ge", 0.5989, 0.4716, 0.8582], ["Ge", 0.3451, 0.4506, 0.7014], ["O", 0.4776, 0.977, 0.964], ["Ta", 0.2002, 0.9911, 0.6415], ["O", 0.4202, 0.7771, 0.8193], ["O", 0.1842, 0.4382, 0.8775], ["O", 0.8829, 0.5278, 0.9131], ["O", 0.7553, 0.5295, 0.6769], ["O", 0.5222, 0.0742, 0.833], ["O", 0.4981, 0.8341, 0.6584], ["O", 0.6411, 0.8338, 0.9624], ["O", 0.2065, 0.0851, 0.6769], ["O", 0.108, 0.8302, 0.6199], ["O", 0.9966, 0.9869, 0.621], ["Ge", 0.3352, 0.4447, 0.8899], ["O", 0.3115, 0.9909, 0.8712], ["O", 0.3344, 0.8271, 0.6077], ["O", 0.5626, 0.5412, 0.7503], ["O", 0.0453, 0.7347, 0.869], ["O", 0.0265, 0.7559, 0.6891], ["Ge", 0.6427, 0.9603, 0.6402], ["O", 0.5227, 0.2952, 0.8668], ["O", 0.5945, 0.1167, 0.8903], ["O", 0.4784, 0.2519, 0.767], ["O", 0.5032, 0.5116, 0.9633], ["O", 0.8605, 0.1684, 0.9633], ["O", 0.2379, 0.7539, 0.721], ["O", 0.3481, 0.4297, 0.6662], ["Ge", 0.0395, 0.8491, 0.7909], ["O", 0.0581, 0.985, 0.7691], ["Ge", 0.0354, 0.3569, 0.7023], ["Ge", 0.4715, 0.103, 0.7523], ["O", 0.1996, 0.6515, 0.6657], ["Ge", 0.7506, 0.1304, 0.7834], ["O", 0.052, 0.1364, 0.9245], ["O", 0.7838, 0.7225, 0.7204], ["O", 0.9875, 0.4882, 0.7047], ["O", 0.0041, 0.4891, 0.616], ["O", 0.9382, 0.3058, 0.9136], ["Ge", 0.8472, 0.6991, 0.6889], ["O", 0.3114, 0.1306, 0.6177], ["O", 0.7462, 0.6037, 0.875], ["O", 0.8086, 0.6763, 0.6168], ["Ta", 0.96, 0.3331, 0.6368], ["Ge", 0.3269, 0.4646, 0.6324], ["O", 0.851, 0.6531, 0.9626], ["O", 0.1547, 0.9066, 0.8194], ["Ge", 0.7555, 0.0663, 0.7], ["O", 0.4616, 0.4574, 0.616], ["O", 0.139, 0.8345, 0.9609], ["Ge", 0.6199, 0.9735, 0.8942], ["Ta", 0.6171, 0.7212, 0.7328], ["Ge", 0.3727, 0.5334, 0.9499], ["Ge", 0.0024, 0.3344, 0.8802], ["O", 0.3894, 0.5737, 0.9154], ["O", 0.1658, 0.2737, 0.7796], ["O", 0.9994, 0.5031, 0.9632], ["O", 0.321, 0.3025, 0.9092], ["O", 0.7597, 0.4836, 0.7727], ["O", 0.2213, 0.2718, 0.8365], ["O", 0.1585, 0.3448, 0.6182], ["Ge", 0.7937, 0.5695, 0.804], ["O", 0.0677, 0.339, 0.6679], ["O", 0.4832, 0.8471, 0.9142], ["O", 0.2146, 0.3692, 0.9595], ["O", 0.1978, 0.4318, 0.7184], ["O", 0.9369, 0.5637, 0.8175], ["O", 0.6421, 0.1287, 0.757], ["Ge", 0.5037, 0.8501, 0.9497], ["O", 0.6154, 0.9027, 0.8617], ["O", 0.9659, 0.052, 0.8159], ["O", 0.2654, 0.6507, 0.7711], ["O", 0.6605, 0.3715, 0.7223], ["Ge", 0.4847, 0.1235, 0.865], ["O", 0.7785, 0.0438, 0.6642], ["Ge", 0.2177, 0.2261, 0.9388], ["O", 0.2888, 0.1556, 0.9602], ["Ge", 0.9452, 0.4137, 0.8238], ["O", 0.5545, 0.7618, 0.7667], ["O", 0.6965, 0.3606, 0.9608], ["O", 0.9526, 0.173, 0.8646], ["Ge", 0.986, 0.8251, 0.9493], ["O", 0.3894, 0.0746, 0.7198], ["O", 0.3647, 0.9426, 0.7686], ["Ge", 0.4134, 0.6824, 0.7898], ["Ge", 0.1152, 0.6644, 0.6953], ["O", 0.4633, 0.5065, 0.8646], ["O", 0.8725, 0.1772, 0.6149], ["O", 0.4743, 0.6258, 0.7073], ["Ge", 0.3594, 0.1761, 0.696], ["O", 0.0702, 0.0039, 0.866], ["O", 0.8381, 0.8219, 0.6673], ["O", 0.387, 0.5209, 0.8018], ["O", 0.6389, 0.4898, 0.8231], ["Ge", 0.8533, 0.4953, 0.9486], ["Ge", 0.8434, 0.8315, 0.6316], ["Ge", 0.9011, 0.1488, 0.9305], ["O", 0.6816, 0.985, 0.8048], ["Ge", 0.0574, 0.1266, 0.8462], ["O", 0.9198, 0.4016, 0.8598], ["Ge", 0.3318, 0.7807, 0.6437], ["Ge", 0.1458, 0.9048, 0.8558], ["O", 0.6819, 0.9084, 0.7178], ["O", 0.7692, 0.009, 0.9123], ["O", 0.3706, 0.3181, 0.7148], ["O", 0.9509, 0.9451, 0.9647], ["O", 0.596, 0.049, 0.6174], ["O", 0.3374, 0.6247, 0.6231], ["O", 0.814, 0.2788, 0.8045]]}, "definitions": "The barrier for holes is the channel's valence edge less the insulator's, and that for electrons is the insulator's conduction edge less the channel's. By our own rule, the glass's valence edge passes over one filled level for every 20 anions, which in oxides usually puts it 0.2 to 0.7 eV under the highest, and with nitrogen can put it further. Its conduction edge passes over up to as many empty levels that are spread over fewer than ten atoms.", "run_times": ["r²SCAN and HSE06 on the channel's crystal (4 atoms): 11 s on 16 vCPUs (Intel Xeon).", "melt, quench and vibrations of the glass with PET-MAD, 6 runs (113 atoms): 2,566 to 3,112 s each on 4 vCPUs (AMD EPYC).", "r²SCAN relaxation of the glass in the DFT code, 6 runs (113 atoms): 136 to 574 s each on 16 vCPUs (AMD EPYC, Intel Xeon).", "levels of the glass in the DFT code, once with HSE06 and twice with dielectric-dependent PBE0, 6 runs (113 atoms): 417 to 1,131 s each on 16 vCPUs (AMD EPYC, Intel Xeon).", "melt and quench of the insulator on the channel with PET-MAD, 10 runs (296 atoms): 985 to 4,367 s each on 16 vCPUs (AMD EPYC, Intel Xeon).", "r²SCAN relaxation of the stack in the DFT code, 10 runs (386 atoms): 603 to 1,067 s each on 16 vCPUs (Intel Xeon)."]}